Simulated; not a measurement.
{"formula": "Y3Ir2", "space_group": "R-3", "property": "optical response and colour of a metal", "method": {"name": "r²SCAN", "program": "dft", "known_error": "In our tests on 21 metals, its reflectance near 633 nm missed the measured one by 4 percentage points in the median, but by 19 to 28 in copper, TiN and AuAl₂, and in an earlier test by 38 in VN."}, "notes": ["The spectrum is that of independent particles, without local fields or spin–orbit coupling. The free electrons' damping isn't calculated, but taken as 0.1 eV. The transitions between bands are smeared by 0.1 eV, and their lifetimes, which would smooth peaks and dips, are left out.", "A reflectance is a flat surface's at normal incidence, and the colour is that of its mirror reflection in daylight. They and ε are means over polarisations. The film is free-standing and has that mean ε, and the sunlight is AM1.5G. The sphere is far smaller than the wavelength, and a value for a range is a mean over photon energy.", "The lowest plasmon is taken as the first energy at which ε₁ rises through zero with an ε₂ under 2, or under 5 if that zero is sharp. The strongest peak of energy loss can lie far higher. Over 8 eV ε₁ often grazes zero, so the plasmon can be many eV wide, and another zero could have counted. Its energy hasn't been tested against measurement."], "values": {"unscreened_plasma_energy_of_free_electrons_eV": 2.08, "least_unscreened_plasma_energy_over_polarisations_eV": 1.79, "polarisation_of_plasmon_and_onset": "across c", "lowest_plasmon_eV": 12.14, "interband_onset_eV": null, "reflectance_percent": {"450 nm": 52, "550 nm": 55, "633 nm": 54, "650 nm": 53}, "permittivity_at_633_nm": {"ε1": 3.7, "ε2": 24}, "interband_ε2": {"0.5 eV": 64, "0.75 eV": 47, "1 eV": 36, "1.25 eV": 26, "1.5 eV": 24, "2 eV": 24, "3 eV": 16, "5 eV": 6.3}, "colour_CIELAB": {"L*": 79, "a*": -1, "b*": 2, "C*": 2}, "sunlight_absorbed_by_an_opaque_piece_percent": 44, "daylight_through_a_10_nm_film_percent": 20, "width_of_hyperbolic_range_eV": 0.0, "absorption_of_a_small_sphere_in_water_um2_per_um3": {"400 to 700 nm": 13, "700 to 1350 nm": 5.0}, "mean_interband_ε2_from_800_to_2500_nm": 38}, "structure": {"cell": {"a": 8.533, "c": 16.721}, "sites": [["Y", "3a", 0, 0, 0], ["Y", "6c", 0, 0, 0.1992], ["Y", "18f", 0.0086, 0.2627, 0.5956], ["Ir", "18f", 0.0176, 0.6204, 0.5682]], "relaxed_in": "r²SCAN", "starting_structure": "a guess, made by putting other elements into another crystal's structure, and relaxing or resizing it with learned potentials"}, "ground_state": {"method": "r²SCAN", "program": "dft", "energy_above_hull_meV_per_atom": 20, "magnetic_order": "none"}, "notes_on_the_results": {"notes": ["The free electrons' plasma energy is 2.08 eV (2.2 across c and 1.8 along c). The plasmon is given for light polarised across c, where the crystal conducts best. That polarisation's ε₁ first rises through zero at 0.36 eV, but with an ε₂ of 81 that is too damped to count as a plasmon. The lowest zero that is sharp, or has little loss, is the plasmon at 12.14 eV.", "For light polarised across c, the ε₂ of the transitions between bands is already over 1 at 0.3 eV, the lowest energy that is looked at, so no onset is given. A clear window, in which it stays under 1 just above the plasmon, is looked for only where the plasmon lies under 5 eV.", "At 633 nm, depending on the polarisation, it reflects 50% across c and 60% along c, a contrast of 10 points.", "The absorption of a small sphere of it in water has no strong, clear peak between 0.5 and 5 eV, but rises to 85 μm² per μm³ by 5 eV. The sphere's plasmon needs ε₁ near −3.5 and a small ε₂.", "From 1.96 eV to 2.93 eV, ε₁ is negative for one polarisation and positive for another, and that is the widest of several such stretches. But to count as hyperbolic it has to be larger in size than ε₂ in both, and no such range is 0.05 eV wide. Within that stretch it comes nearest at 2.16 eV, where ε is 3.4 + 22i across c and −3.6 + 24i along c."]}, "run_times": {"this_property": ["r²SCAN single point with independent-particle optics (15 atoms, 162 k-points, 276 bands, k·p interpolation between the k-points): 93 s on 16 vCPUs (Intel Xeon)."]}}